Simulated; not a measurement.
{"conductor": "CuAl2 (θ phase)", "boundary": "(101)[010] symmetric tilt boundary", "disorientation_deg": 77, "guest": "Al in place of Cu", "series": ["The resistance that guests add to the (101)[010] symmetric tilt boundary of CuAl2 (θ phase)", "The resistance that Al adds to conductors' grain boundaries"], "method": "Landauer transmission at zero bias between two semi-infinite perfect crystals, from plane-wave PAW DFT in our DFT code, in r²SCAN, PBEsol and LAK (the meta-GGA of Lebeda, Aschebrock and Kümmel), all on one structure. The junction's potential comes from a slab of 81 atoms, with about 15 Å or more of each crystal, k-points that span 38 Å or more, a Gaussian smearing of 0.1 eV and no search for lower electronic states. Each crystal's potential comes from a bulk run of its own. The plane waves fade out smoothly around 450 eV in r²SCAN, 360 eV in PBEsol and 570 eV in LAK. The conductance per area, G, is averaged over the electrons' energies at 300 K, with the atoms at rest, and is summed over 1,858 inequivalent k-points in r²SCAN, which the program refined. With G₁ and G₂ the perfect crystals' ballistic conductances, the specific resistance is 1/G − (1/G₁ + 1/G₂)/2, a formula that takes the arriving electrons' directions to be randomised. 1 fΩ m² is 10⁻¹⁵ Ω m². Those sizes and methods are of the cell with 4.34 guests per nm². The clean boundary has the same cutoffs, in its own repeat.", "structure_found_by": "The clean boundary is flat, ordered and at 0 K. 2,770 trials on interatomic potentials, ranked by the learned potential PET-MAD, proposed its forms, at the crystal's own composition. r²SCAN relaxed the best in a periodic bicrystal, whose boundaries are about 13 Å apart, and this is the lowest that ended soundly, or the simplest that ties with it. It was then set between two perfect crystals at r²SCAN's lattice, which were held at the offset of that bicrystal's grains, and r²SCAN relaxed the 21 Å between them again, in a slab with about 7 Å or more of each. At 1.08 guests per nm², a learned potential proposed the guest's sites, r²SCAN relaxed 2 of them, and the lowest sound one was taken. Each denser cell starts from that site in a smaller repeat, with no new search, so it needn't be the lowest form at its coverage, and whether it would form wasn't calculated. Every cell was relaxed as a bicrystal with guests at one of its two boundaries, whose grains could part and slide, and then between perfect crystals as the clean one was. The guests are an ordered array, and not a random one. The dilute guest had no moment over 0.1 μB, so no cell has spin.", "tests": "On 15 ordered grain boundaries in 11 conductors, 25 Å of each crystal in the slab changed the resistance by at most 0.5%. Relaxing a region about 10 Å thicker around each of those boundaries changed its resistance by at most 2%. As a second code, SIESTA with TBtrans repeated 200 of our smaller ordered boundaries in PBEsol, on the same structures and by the same formula. Of those, 95 had a guest, and 183 were drawn at random. It gave no result on 2 more. Our DFT code's whole resistance differed from SIESTA's by a median 1.3%, and by at most 20%. In seven null tests, in which the guest was the host's own atom in a shaken supercell, the resistance came within 1.5% of the clean boundary's, and our margin for a real change is twice that. Without the refined run, what the guests add in the main method moved by a median 0.2% of the clean boundary's resistance, and by at most 3%, in 51 cells of 19 cases. A null test at copper's coherent twin was then 3.6% off, so without that run the margin is 7% at a boundary that reflects under a tenth.", "lab_check": "We found no usable measurement of what a known amount of an impurity adds to a boundary's resistance. On elemental metals' clean boundaries this method missed its lab check, as in earlier studies, since real polycrystals resisted up to several times as much.", "the_dilute_site": {"about": "In r²SCAN, PBEsol and RPBE, on r²SCAN's structures, scaled to each method's lattice, at a fixed length and at 0 K. A negative energy favours the boundary over the guest's lowest such site in the bulk. In 20 tests, twice the area moved such an energy by about 0.04 eV on average (3 to 6% of the mean size), and by 0.2 eV at most. The lab check above isn't of these energies.", "sort": "in place of Cu", "distance_from_the_boundary's_plane_A": 0.0, "segregation_energy_eV": {"r²SCAN": -0.02, "PBEsol": -0.02, "RPBE": -0.01}}, "by_coverage": [{"guests_per_nm2": 1.08, "guests'_spacing_along_their_rows_and_between_those_A": [9.8, 9.5], "doubts": ["Some of these results are doubtful; see the notes after them."], "results": {"r²SCAN": {"specific_resistance_fOhm_m2": 0.703, "conductance_per_fOhm_m2": 0.5789, "perfect_crystal's_ballistic_conductance_per_fOhm_m2": 0.976, "percent_of_channels_reflected": 40.7, "program's_estimate_of_the_k_sum's_error_in_the_conductance_percent": 0.7}, "PBEsol": {"specific_resistance_fOhm_m2": 0.667, "conductance_per_fOhm_m2": 0.6038, "perfect_crystal's_ballistic_conductance_per_fOhm_m2": 1.01, "percent_of_channels_reflected": 40.3, "program's_estimate_of_the_k_sum's_error_in_the_conductance_percent": 0.7}, "LAK": {"specific_resistance_fOhm_m2": 0.716, "conductance_per_fOhm_m2": 0.5678, "perfect_crystal's_ballistic_conductance_per_fOhm_m2": 0.957, "percent_of_channels_reflected": 40.7, "program's_estimate_of_the_k_sum's_error_in_the_conductance_percent": 0.7}}, "clean_boundary's_specific_resistance_fOhm_m2": {"r²SCAN": 0.669, "PBEsol": 0.637, "LAK": 0.677}, "added_resistance_fOhm_m2": {"r²SCAN": 0.034, "PBEsol": 0.03, "LAK": 0.039}, "added_as_percent_of_the_clean": {"r²SCAN": 5, "PBEsol": 5, "LAK": 6}, "agreement": "All 3 methods with a value have it raise the resistance, by 5% to 6%.", "in_r²SCAN": {"guest's_neighbours_within_1.25_times_its_shortest_bonds_A": {"Cu": [2.45, 2.45], "Al": [2.59, 2.6, 2.69, 2.71, 2.71, 2.77, 2.8, 2.8]}, "widening_over_the_clean_boundary_A": 0.05, "grains'_slide_from_the_start_A": 0.0, "largest_change_in_a_distance_under_3.5_A_from_the_start_A": 0.02, "guest's_Bader_charge_e": "left out, as the program doubted its basins"}, "notes_on_the_results": {"doubts": ["In r²SCAN and PBEsol and LAK this cell or the clean one lacks the second, refined self-consistent run, so their difference is less sure."]}}, {"guests_per_nm2": 4.34, "guests'_spacing_along_their_rows_and_between_those_A": [4.9, 4.7], "doubts": ["Some of these results are doubtful; see the notes after them."], "results": {"r²SCAN": {"specific_resistance_fOhm_m2": 0.85, "conductance_per_fOhm_m2": 0.5335, "perfect_crystal's_ballistic_conductance_per_fOhm_m2": 0.977, "percent_of_channels_reflected": 45.4, "program's_estimate_of_the_k_sum's_error_in_the_conductance_percent": 0.6}, "PBEsol": {"specific_resistance_fOhm_m2": 0.768, "conductance_per_fOhm_m2": 0.5692, "perfect_crystal's_ballistic_conductance_per_fOhm_m2": 1.01, "percent_of_channels_reflected": 43.7, "program's_estimate_of_the_k_sum's_error_in_the_conductance_percent": 0.7}, "LAK": {"specific_resistance_fOhm_m2": 0.882, "conductance_per_fOhm_m2": 0.5188, "perfect_crystal's_ballistic_conductance_per_fOhm_m2": 0.957, "percent_of_channels_reflected": 45.8, "program's_estimate_of_the_k_sum's_error_in_the_conductance_percent": 0.6}}, "clean_boundary's_specific_resistance_fOhm_m2": {"r²SCAN": 0.669, "PBEsol": 0.637, "LAK": 0.677}, "added_resistance_fOhm_m2": {"r²SCAN": 0.182, "PBEsol": 0.131, "LAK": 0.205}, "added_as_percent_of_the_clean": {"r²SCAN": 27, "PBEsol": 21, "LAK": 30}, "agreement": "All 3 methods with a value have it raise the resistance, by 21% to 30%.", "in_r²SCAN": {"guest's_neighbours_within_1.25_times_its_shortest_bonds_A": {"Cu": [2.47, 2.55], "Al": [2.62, 2.71, 2.76, 2.77, 2.79, 2.79, 2.91, 2.93]}, "widening_over_the_clean_boundary_A": 0.39, "grains'_slide_from_the_start_A": 0.1, "largest_change_in_a_distance_under_3.5_A_from_the_start_A": 0.82, "guest's_Bader_charge_e": "left out, as the program doubted its basins"}, "notes_on_the_results": {"doubts": ["From its start at the searched site the grains slid by 0.1 Å, and neighbours' distances changed by up to 0.8 Å. So the boundary has changed its form, and the added resistance includes that.", "In r²SCAN and PBEsol and LAK this cell or the clean one lacks the second, refined self-consistent run, so their difference is less sure."]}}], "the_boundary": {"about": "In r²SCAN, for the clean boundary in the periodic bicrystal. A bond joins unlike atoms within 3.2 Å. An atom is disturbed if its neighbours lie, as a root mean square, over a tenth of the shortest bond from their places in either grain. So small an energy is sensitive to the k-points. ", "lattice_constants_A": [6.001, 6.001, 4.8], "energy_J_m2": 0.232, "excess_volume_A3_per_A2": 0.16, "repeat's_area_A2": 23.1, "the_boundary's_plane_is": "a mirror", "disturbed_atoms_per_nm2": 13.0, "net_bonds_missing_per_nm2": 0.0, "shortest_distances_A": {"bicrystal": {"Al–Al": 2.66, "Al–Cu": 2.4, "Cu–Cu": 2.41}, "bulk": {"Al–Al": 2.7, "Al–Cu": 2.56, "Cu–Cu": 2.4}}}, "structure_at_4.34_guests_per_nm2": {"guest's_place_among_the_atoms_between_counted_from_0": 15, "repeat_in_the_plane_A": [[3.0007, 3.8423, 0.0], [-3.0007, 3.8423, 0.0]], "lower_crystal": {"fills_the_heights_below_A": 2.891, "vectors_A": [[3.0007, 3.8423, 0.0], [-3.0007, 3.8423, 0.0], [0.0, 2.9978, 3.7484]], "atoms_A": [["Cu", -6.007, 4.597, 7.577], ["Cu", -6.007, 6.096, 9.451], ["Al", -2.051, 3.101, 7.237], ["Al", -6.963, 3.749, 9.791], ["Al", -5.052, 2.25, 7.917], ["Al", -3.962, 4.6, 9.111]]}, "atoms_between_A": [["Al", 0.951, 3.937, 3.479], ["Cu", -0.006, 1.593, 3.823], ["Al", -2.049, 3.096, 4.172], ["Al", -0.959, 5.433, 5.359], ["Cu", 0.006, 3.087, 5.696], ["Al", 2.048, 4.581, 6.033], ["Al", -2.045, 3.085, 7.208], ["Cu", 0.003, 4.586, 7.565], ["Al", 0.965, 2.239, 7.897], ["Al", 2.05, 4.591, 9.083], ["Cu", 0.002, 6.096, 9.451], ["Al", -1.01, 3.725, 9.734], ["Al", 0.923, 2.224, 10.864], ["Cu", 2.939, 3.783, 11.386], ["Al", 0.702, 4.94, 11.572], ["Al", -0.021, 1.423, 13.36], ["Al", -0.565, 6.399, 13.454], ["Al", -0.777, 3.801, 14.146], ["Al", 1.09, 5.331, 15.389], ["Cu", -2.92, 3.857, 15.489], ["Al", 1.045, 2.327, 15.94], ["Al", -0.892, 3.826, 17.123], ["Cu", 0.079, 6.184, 17.469], ["Al", 2.148, 4.661, 17.835], ["Al", 1.042, 2.31, 18.994], ["Cu", 0.085, 4.657, 19.335], ["Al", -1.957, 3.158, 19.682], ["Al", 2.131, 4.646, 20.875], ["Cu", 0.083, 3.154, 21.203], ["Al", -0.877, 5.504, 21.548], ["Al", -1.965, 3.164, 22.739], ["Cu", 0.077, 1.664, 23.084], ["Al", 1.035, 4.008, 23.424]], "upper_crystal": {"fills_the_heights_above_A": 24.017, "vectors_A": [[-3.0007, -3.8423, 0.0], [3.0007, -3.8423, 0.0], [0.0, -2.9978, 3.7484]], "atoms_A": [["Cu", -2.924, 2.324, 17.457], ["Cu", -2.924, 0.825, 19.331], ["Al", -6.88, 3.82, 17.117], ["Al", -1.968, 3.172, 19.671], ["Al", -3.879, 4.67, 17.797], ["Al", -4.969, 2.321, 18.991]]}}, "notes_on_the_results": {"doubts": ["In r²SCAN the guest hardly binds to this boundary, if at all, so it wouldn't gather there. Its site lies 0.0 Å from the plane."]}, "run_times": ["r²SCAN relaxation between two leads, in our DFT code (57 atoms): 10 s on one H200.", "r²SCAN relaxation of a bicrystal and its third vector, in our DFT code (168 atoms): 103 s on 32 vCPUs (Intel Xeon).", "r²SCAN relaxation of a bicrystal and its third vector, in our DFT code (168 atoms): 11 s on one H200.", "r²SCAN relaxation between two leads, in our DFT code, 2 runs (57 to 228 atoms): 32 to 168 s each on 32 vCPUs (AMD EPYC).", "r²SCAN transmission in our DFT code (324 atoms): 439 s on one H100.", "PBEsol transmission in our DFT code (324 atoms): 330 s on one H100.", "LAK transmission in our DFT code (324 atoms): 625 s on one H100.", "r²SCAN transmission in our DFT code, 2 runs (81 atoms): 820 to 3,544 s each on 32 vCPUs (Intel Xeon).", "PBEsol transmission in our DFT code, 2 runs (81 atoms): 384 to 2,052 s each on 32 vCPUs (AMD EPYC, Intel Xeon).", "LAK transmission in our DFT code, 2 runs (81 atoms): 1,171 to 1,337 s each on 32 vCPUs (AMD EPYC).", "r²SCAN relaxation of a bicrystal and its third vector, in our DFT code, 2 runs (42 atoms): 17 to 66 s each on 16 vCPUs (AMD EPYC)."]}